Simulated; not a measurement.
{"formula": "Mg2SiO4", "space_group": "Pnma", "property": "elastic stiffness", "method": {"name": "r²SCAN, from the stresses under strains of about 1% with the atoms relaxed, at 0 K", "program": "our DFT code", "known_error": "In our tests of r²SCAN on semiconductors and insulators without moments, the bulk modulus was typically 6% from the measured one (167 crystals), and the shear modulus 4%, mostly too high (57)."}, "notes": ["The constants are the independent ones, in Voigt's notation, with x along a and y in the plane of a and b.", "The first three moduli are a polycrystal's, as Hill's means of Reuss's and Voigt's bounds, and they give the sound speeds and the Debye temperature. The hydrostatic bulk modulus is a single crystal's, in the limit of zero pressure. The minimum conductivity is Cahill's estimate of what vibrations alone would carry in the same solid fully disordered, at high temperature, and isn't the crystal's.", "An elastically stable crystal can still have unstable vibrations.", "The remaining notes are on the crystal's structure and ground state.", "The gap in r²SCAN is typically 20 to 30% too narrow, by our tests."], "caution": "The crystal's structure or ground state is in some doubt; see the notes after the results.", "structure": {"cell": {"a": 10.183, "b": 5.974, "c": 4.752}, "sites": [["Mg", "4a", 0, 0, 0], ["Mg", "4c", 0.2233, 0.25, 0.4911], ["Si", "4c", 0.4062, 0.25, 0.9259], ["O", "4c", 0.0535, 0.25, 0.722], ["O", "4c", 0.4084, 0.25, 0.266], ["O", "8d", 0.163, 0.5326, 0.2765]], "relaxed_in": "r²SCAN", "starting_structure": "a measured one from the Crystallography Open Database"}, "values": {"bulk_modulus_GPa": 132, "shear_modulus_GPa": 83.8, "young_modulus_GPa": 208, "poisson_ratio": 0.24, "elastically_stable": true, "elastic_constants_GPa": {"C11": 206, "C12": 73.4, "C13": 69.0, "C22": 240, "C23": 70.7, "C33": 334, "C44": 84.1, "C55": 83.8, "C66": 69.7}, "density_g_per_cm3": 3.23, "hydrostatic_bulk_modulus_GPa": 130, "bulk_modulus_bounds_GPa": [130, 134], "shear_modulus_bounds_GPa": [82.4, 85.3], "universal_anisotropy_index": 0.21, "bulk_over_shear_modulus": 1.57, "young_moduli_along_x_y_z_GPa": [176, 207, 301], "linear_compressibilities_along_x_y_z_per_TPa": [3.34, 2.63, 1.75], "longitudinal_sound_speed_km_per_s": 8.68, "transverse_sound_speed_km_per_s": 5.09, "mean_sound_speed_km_per_s": 5.65, "debye_temperature_K": 772, "minimum_lattice_thermal_conductivity_W_per_m_K": 2.2}, "measured": ["The measured bulk modulus is 128.8 GPa, at room temperature, from the elastic constants, on a single crystal (quoted by Lin and Chen, European Journal of Mineralogy, 2011).", "The measured isotropic shear modulus is 81.7 GPa, at room temperature, from the elastic constants, on a single crystal (quoted by Lin and Chen, European Journal of Mineralogy, 2011).", "The measured isotropic Young's modulus is 198 GPa, at 296 K, from bulk modulus and Poisson's ratio (assessed by Sekanina and Chodas, arXiv:1205.5839, 2012).", "The measured isotropic Poisson's ratio is 0.242, at 296 K (quoted by Sekanina and Chodas, arXiv:1205.5839, 2012).", "The measured hardness is about 9.5 GPa, a Vickers hardness, for large grains and deep indentations, by indentation (Koizumi et al., in a conference abstract, 2019).", "The measured longitudinal speed of sound is 8.59 km/s, at room temperature, from the elastic moduli and density (assessed by Schmitt, Treatise on Geophysics, 2015).", "The measured transverse speed of sound is 5.02 km/s, at room temperature, from the shear modulus and density (assessed by Schmitt, Treatise on Geophysics, 2015).", "The measured Debye temperature is 758 K, from the elastic constants, on a single crystal (assessed by Robie, USGS Open-File Report 88-663, 1988).", "The measured elastic constants are C₁₁ = 199.8 GPa, C₁₂ = 73.8 GPa, C₁₃ = 63.9 GPa, C₃₃ = 328.4 GPa, C₄₄ = 81.2 GPa and C₆₆ = 65.2 GPa, at 300 K, on a single crystal (quoted by da Silva et al., Geophysical Research Letters, 1997). In this crystal's measurements the axes have been renamed where needed, so that a, b and c should be those of about 10.20, 5.98 and 4.75 Å. The papers and the calculated cell may name them otherwise.", "Crystals usually soften as they warm, so a modulus that is measured at room temperature tends to lie below the true one at 0 K.", "A hardness depends on the load, and on the sample's defects and grain size.", "Measured: Debye temperature 766 K (forsterite, from elastic constants, low-temperature limit).", "Measured: Debye temperature 768 K (forsterite, calorimetric, low-temperature limit).", "Measured: Poisson's ratio 0.24 (olivine, single crystal, 298 K, Hill average of single-crystal constants, resonance).", "Measured: Poisson's ratio 0.242 (forsterite).", "Measured: Poisson's ratio 0.239 (orthorhombic, 293 K, polycrystal average from single-crystal data).", "Measured: Young's modulus 201 GPa (orthorhombic, polycrystal, 293 K).", "Measured: Young's modulus 201 GPa (orthorhombic, 293 K, polycrystal average from single-crystal data).", "Measured: Young's modulus 198 GPa (296 K, from the bulk modulus and Poisson's ratio measured by Chung).", "Measured: bulk modulus 127 GPa.", "Measured: bulk modulus 128 GPa (olivine, ambient-pressure elasticity measurements).", "Measured: bulk modulus 128 GPa (forsterite, adiabatic).", "Measured: density 3.22 g/cm³ (forsterite, theoretical density).", "Measured: density 3.2136 g/cm³ (forsterite (olivine type), 298 K, X-ray density, X-ray diffraction).", "Measured: density 3.22 g/cm³ (forsterite, specific gravity).", "Measured: longitudinal speed of sound 8.57 km/s (forsterite, 298 K, Voigt-Reuss-Hill average).", "Measured: longitudinal speed of sound 8.58 km/s (298 K).", "Measured: longitudinal speed of sound 8.593 km/s (olivine).", "Measured: mean speed of sound 5.553 km/s (measured elastic constants).", "Measured: shear modulus 81 GPa (olivine, 298 K).", "Measured: shear modulus 81.08 GPa (olivine, single crystal, 298 K, Hill average from single-crystal elastic constants, ultrasonic pulse).", "Measured: shear modulus 79 GPa (forsterite (α), 298 K).", "Measured: transverse speed of sound 5.01 km/s (α (olivine), polycrystal, 298 K, ultrasonic).", "Measured: transverse speed of sound 4.94 km/s (olivine structure, polycrystal, bulk density 3.164 g/cm3).", "Measured: transverse speed of sound 5.02 km/s (forsterite (olivine))."], "ground_state": {"method": "r²SCAN", "program": "our DFT code", "energy_above_hull_meV_per_atom": 0, "magnetic_order": "none"}, "notes_on_the_results": {"notes": ["The remaining notes are on the crystal's structure and ground state.", "Only estimates put some other structures of this formula higher, so one may still be lower. They rest partly on a stored DFT result in ABINIT's r²SCAN, shifted by a fit to the scale of our DFT code's r²SCAN, and partly on structures that a learned potential relaxed, and DFT didn't."]}, "run_times": {"this_property": ["Our DFT code, r²SCAN relaxation in a fixed cell for the elastic constants, 7 runs (28 atoms, 90 k-points): from 19 s to 81 s (both of those: 5 steps) on 16 vCPUs, summing to 4.0 min."]}}